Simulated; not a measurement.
{"formula": "BaAg6In12", "space_group": "R-3m", "property": "optical response and colour of a metal", "method": {"name": "r²SCAN", "program": "dft", "known_error": "In our tests on 21 metals, its reflectance near 633 nm missed the measured one by 4 percentage points in the median, but by 19 to 28 in copper, TiN and AuAl₂, and in an earlier test by 38 in VN."}, "notes": ["The spectrum is that of independent particles, without local fields or spin–orbit coupling. The free electrons' damping isn't calculated, but taken as 0.1 eV. The transitions between bands are smeared by 0.1 eV, and their lifetimes, which would smooth peaks and dips, are left out.", "A reflectance is a flat surface's at normal incidence, and the colour is that of its mirror reflection in daylight. They and ε are means over polarisations. The film is free-standing and has that mean ε, and the sunlight is AM1.5G. The sphere is far smaller than the wavelength, and a value for a range is a mean over photon energy.", "r²SCAN puts the filled d bands of Ag too high, so any transitions from them begin too low, in a true metal by some tenths of an eV.", "The lowest plasmon is taken as the first energy at which ε₁ rises through zero with an ε₂ under 2, or under 5 if that zero is sharp. The strongest peak of energy loss can lie far higher. Over 8 eV ε₁ often grazes zero, so the plasmon can be many eV wide, and another zero could have counted. Its energy hasn't been tested against measurement."], "structure": {"cell": {"a": 12.868, "c": 9.789}, "sites": [["Ba", "3a", 0, 0, 0], ["Ag", "18h", 0.1448, 0.8552, 0.575], ["In", "18g", 0.3857, 0, 0.5], ["In", "18h", 0.0839, 0.9161, 0.3201]], "relaxed_in": "r²SCAN", "starting_structure": "a calculated one from the Alexandria database"}, "values": {"unscreened_plasma_energy_of_free_electrons_eV": 4.9, "least_unscreened_plasma_energy_over_polarisations_eV": 4.11, "polarisation_of_plasmon_and_onset": "across c", "lowest_plasmon_eV": 10.05, "interband_onset_eV": null, "reflectance_percent": {"450 nm": 79, "550 nm": 81, "633 nm": 83, "650 nm": 83}, "permittivity_at_633_nm": {"ε1": -27, "ε2": 16}, "interband_ε2": {"0.5 eV": 164, "0.75 eV": 116, "1 eV": 71, "1.25 eV": 45, "1.5 eV": 32, "2 eV": 15, "3 eV": 6.9, "5 eV": 1.8}, "plasmonic_quality_−ε1/ε2_at_633_nm": 1.7, "colour_CIELAB": {"L*": 92, "a*": 1, "b*": 2, "C*": 2}, "sunlight_absorbed_by_an_opaque_piece_percent": 18, "daylight_through_a_10_nm_film_percent": 21, "width_of_hyperbolic_range_eV": 0.0, "absorption_of_a_small_sphere_in_water_um2_per_um3": {"400 to 700 nm": 9.4, "700 to 1350 nm": 1.8}, "mean_interband_ε2_from_800_to_2500_nm": 79}, "ground_state": {"method": "r²SCAN", "program": "dft", "energy_above_hull_meV_per_atom": 90, "magnetic_order": "none"}, "notes_on_the_results": {"notes": ["The free electrons' plasma energy is 4.90 eV (5.3 across c and 4.1 along c). The plasmon is given for light polarised across c, where the crystal conducts best. With the transitions between bands, the lowest plasmon lies at 10.05 eV, where that polarisation's ε₁ rises through zero and ε₂, with the free electrons' part, is 0.67.", "For light polarised across c, the ε₂ of the transitions between bands is already over 1 at 0.3 eV, the lowest energy that is looked at, so no onset is given. A clear window, in which it stays under 1 just above the plasmon, is looked for only where the plasmon lies under 5 eV.", "At 633 nm, depending on the polarisation, it reflects 86% across c and 77% along c, a contrast of 10 points by the unrounded values.", "The absorption of a small sphere of it in water has no strong, clear peak between 0.5 and 5 eV, but rises to 306 μm² per μm³ by 5 eV. The sphere's plasmon needs ε₁ near −3.5 and a small ε₂."]}, "run_times": {"this_property": ["r²SCAN single point with independent-particle optics (19 atoms, 175 k-points, 277 bands, k·p interpolation between the k-points): 1.9 min on 16 vCPUs (Intel Xeon)."]}}